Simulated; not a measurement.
{"formula": "C2H18N18", "space_group": "P-1", "property": "orbital make-up of the electronic states", "method": {"name": "r²SCAN+rVV10, with Löwdin's projections of the states", "program": "our DFT code", "known_error": "In our tests on 61 crystals, our DFT code and VASP agreed within 0.05 eV on a centre and 1 point on a share nine times in ten, but another choice of orbitals often changes a share by 10 to 60% of itself, and typically moves a centre by 0.1 eV, or by 0.3 for an early metal's d and 0.7 for a metal's p."}, "notes": ["Our DFT code projects the states on free atoms' orbitals, made orthogonal by Löwdin's method, and our own script averages over energy, so counts and shares are approximate.", "A shell's centre is the mean energy of the middle 80% of its filled states, over all its element's atoms, and its marks are the means around their 10% and 90% points. Its count includes its share of the bonds, so a formally empty shell has one too.", "Energies are from the valence-band top, and states are counted down to −12 eV. A shell may have gaps between its marks, so its centre is a mean and needn't be a level. Weight in a distant band can pull a mark far out, and the centre too.", "The shares of the highest filled and the lowest empty state are means over any states that are degenerate with them. Those within 0.3 eV can differ, since a flatter band nearby can outweigh that state.", "The rest of the states lies in shells that aren't named, such as most elements' outer s, or in no orbital, as between the atoms.", "The remaining notes are on the crystal's structure and ground state.", "In a crystal of molecules, the gap in r²SCAN+rVV10 was typically 35 to 45% narrower than by G₀W₀ in our tests."], "caution": "Some of these results are doubtful; see the notes after them.", "structure": {"cell": {"a": 4.477, "b": 8.404, "c": 9.209, "alpha": 108.27, "beta": 94.35, "gamma": 104.18}, "sites": [["C", "2i", 0.2381, 0.0536, 0.3868], ["H", "2i", 0.0482, 0.4816, 0.34], ["H", "2i", 0.1125, 0.6847, 0.3414], ["H", "2i", 0.1565, 0.6183, 0.9407], ["H", "2i", 0.2495, 0.8136, 0.0769], ["H", "2i", 0.2422, 0.1539, 0.0006], ["H", "2i", 0.4411, 0.6273, 0.1598], ["H", "2i", 0.4182, 0.4333, 0.1911], ["H", "2i", 0.4298, 0.3671, 0.6565], ["H", "2i", 0.4751, 0.8441, 0.8719], ["N", "2i", 0.0246, 0.2454, 0.3663], ["N", "2i", 0.0413, 0.9805, 0.251], ["N", "2i", 0.0881, 0.8965, 0.7591], ["N", "2i", 0.0957, 0.5598, 0.2739], ["N", "2i", 0.2306, 0.218, 0.4597], ["N", "2i", 0.3365, 0.7147, 0.0182], ["N", "2i", 0.4081, 0.564, 0.2426], ["N", "2i", 0.4086, 0.9581, 0.4361], ["N", "2i", 0.4427, 0.23, 0.0745]], "relaxed_in": "r²SCAN+rVV10", "starting_structure": "a measured one from the Crystallography Open Database"}, "values": {"filled_shells": {"C 2p": {"electrons_per_atom": 2.1, "centre_eV": -5.81, "lower_mark_eV": -10.7, "upper_mark_eV": -0.8}, "H 1s": {"electrons_per_atom": 0.5, "centre_eV": -6.32, "lower_mark_eV": -8.4, "upper_mark_eV": -2.4}, "N 2p": {"electrons_per_atom": 3.5, "centre_eV": -4.31, "lower_mark_eV": -8.7, "upper_mark_eV": -0.5}}, "shares_within_0.3_eV_of_the_valence_band_top_percent": {"N 2p": 82, "H 1s": 4, "C 2p": 3, "the rest": 11}, "shares_within_0.3_eV_of_the_conduction_band_bottom_percent": {"N 2p": 96, "C 2p": 1, "the rest": 2}, "shares_of_the_highest_filled_state_percent": {"N 2p": 86, "H 1s": 4, "C 2p": 1, "the rest": 10}, "shares_of_the_lowest_empty_state_percent": {"N 2p": 96, "C 2p": 1, "the rest": 2}}, "ground_state": {"method": "r²SCAN+rVV10", "program": "our DFT code", "energy_above_hull_meV_per_atom": 263, "magnetic_order": "none"}, "notes_on_the_results": {"notes": ["What a shell has below the lowest energy that is counted, as in the 2s bands of N, O and F, is left out, so its count can be short. That limit may run through a band here, so the marks and centres of C 2p may depend on it.", "The remaining notes are on the crystal's structure and ground state.", "Its volume ends 6% smaller than in the measured structure from which it began. The calculation leaves out thermal and zero-point expansion.", "Learned potentials relaxed some other structures of this formula and put them higher, and DFT didn't calculate them, so one may still be lower."]}, "run_times": {"this_property": ["Our DFT code, r²SCAN+rVV10 single point with density of states (38 atoms, 72 k-points, 728-point k-mesh for the density of states): 47 s on 16 vCPUs (AMD EPYC)."]}}